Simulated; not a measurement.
{"material": "ZnO with Mg on 33.3% of the cation sites, as a (0001) film at -2% biaxial strain", "series": ["ZnO with n Mg on cation sites, in a cell of 48 formula units, as a film at -2% strain: the number n changes", "ZnO with 16 Mg on cation sites, in a cell of 48 formula units, as a film: the strain changes"], "method": "Plane-wave PAW DFT in our DFT code, with static nuclei, in a neutral periodic cell of 48 formula units, Zn32Mg16O48. Structures were searched with the learned potential PET-MAD, which also proposed the steps, and relaxed on r²SCAN+rVV10's forces at the k-point (¼, ¼, ¼). Values in r²SCAN, PBEsol and LDA are each relaxed again in that functional, on its own lattice, and HSE06's are single points on the r²SCAN+rVV10 structures. Energies, gaps and charges are taken on four k-points that include Γ, after a search for lower electronic states, which also tries spin in the main method, and in the others if the gap is narrow. A gap is between the last filled and the first empty level there, a defect's included. The smooth cutoff is centred at 570 eV, or 510 eV in HSE06. The film is a bulk cell with no surfaces, whose plane is held at this strain from the same composition's stress-free wurtzite phase (positive is tensile). Its height is free. The cations are in one fixed quasi-random arrangement. Coordinations are Hoppe's effective ones, with their weighted bond lengths. The layered structure is the wurtzite's own cell, relaxed with each column's mean buckling held at zero, so it needn't be a minimum. Two cells' levels are lined up by the mean electrostatic potential at their O atoms. There is no vibrational, surface or interface energy.", "known_errors": ["The checks against measurements give mean differences, for r²SCAN+rVV10 unless another method is named. Our marks were set beforehand. A value's is in brackets, and changes between compositions or stresses have to be within 50% of their size, with 80% going the right way.", "The lattice constant a, against AlScN and GaScN films: 0.8% off on 13 values (mark 1%); the changes are 31% off; 9 of 9 go the right way. This met our marks.", "The ratio c/a, against AlScN, AlBN, GaScN and ZnMgO films: 0.9% off on 20 values (mark 1.5%); the changes are 33% off; 12 of 12 go the right way. This met our marks.", "The HSE06 gap, against AlScN, AlBN, AlYN and ZnMgO films: 12% off on 13 values (mark 10%); the changes are 39% off; 7 of 8 go the right way. This missed our marks.", "The dopant's share past which rock salt is lower than wurtzite, against where it first appears in films: 33% off on 4 values (mark 25%). This missed our marks. It's 49% against 35 to 40% in AlScN, 37% against 58% in ZnMgO, and 19% against 30% in AlCrN.", "Other dopants weren't checked, nor the effects of vacancies or strain.", "VASP's r²SCAN+rVV10 differs by 1% on 7 energies (of 339 meV per formula unit on average).", "In undoped crystals, on 33 energies (of 350 meV per formula unit on average), the differences from the RPA are 3% for r²SCAN+rVV10, 5% for r²SCAN, 9% for PBEsol, 6% for LDA and 4% for HSE06.", "A doped cell's stress-free phases are searched twice, the second time harder. So a lower form may remain.", "Another quasi-random arrangement of the dopants changed 36 energies between phases by 5% on average, and 27 meV per formula unit at most."], "changes": {"from": "ZnO with Mg on 33.3% of the cation sites, as a (0001) film at 0% biaxial strain", "the wurtzite phase's gap, in eV": {"r²SCAN+rVV10": -0.02, "r²SCAN": -0.02, "PBEsol": -0.02, "LDA": -0.02, "HSE06": -0.02, "methods_agree_on_the_sign": "too close to tell"}, "the wurtzite phase's last filled and first empty levels, in eV": {"HSE06": [0.08, 0.07]}}, "phases": {"wurtzite": {"search": "PET-MAD relaxed 17 starts, of which 17 kept this phase, and r²SCAN+rVV10 refined 1.", "r²SCAN+rVV10": {"a_A": 3.174, "c_A": 5.266, "c_over_a": 1.659, "mean_u": 0.3727, "least_and_most_buckling_of_a_column_A": [0.67, 0.67], "volume_per_cation_site_A3": 22.97, "by_element": {"Zn": {"coordination": 4.0, "bond_A": 1.958, "bader_charge_e": 1.28}, "Mg": {"coordination": 4.0, "bond_A": 1.946, "bader_charge_e": 1.73}, "O": {"coordination": 4.0, "bond_A": 1.954, "bader_charge_e": -1.43}}, "mean_stress_in_the_plane_GPa": -4.5}, "r²SCAN": {"a_A": 3.182, "c_A": 5.278}, "PBEsol": {"a_A": 3.18, "c_A": 5.284}, "LDA": {"a_A": 3.14, "c_A": 5.225}, "gap_eV": {"r²SCAN+rVV10": 2.01, "r²SCAN": 2.05, "PBEsol": 1.46, "LDA": 1.57, "HSE06": 3.32}}, "layered hexagonal (held flat)": {"not_found": "In r²SCAN+rVV10 it distorted past our own limit of 0.40 Å rms. It ended 0.83 Å rms from that lattice's sites. That end lies at +154.6 meV per formula unit from the wurtzite phase."}}, "r²SCAN+rVV10_structure_of_the_wurtzite_phase": {"cell_A": [[9.522, 0.0, 0.0], [0.0, 10.995, 0.0], [0.0, 0.0, 10.532]], "fractional_positions": {"Zn": "0.0001 0.0000 0.9981; 0.1691 0.2489 0.9996; 0.0000 0.1655 0.2485; 0.0000 0.0002 0.4990; 0.1656 0.2519 0.4999; 0.0000 0.1681 0.7492; 0.1694 0.4171 0.7507; 0.9991 0.6656 0.2489; 0.1661 0.9161 0.2513; 0.9994 0.4986 0.5003; 0.0008 0.6672 0.7519; 0.1667 0.9161 0.7503; 0.3337 0.1665 0.2521; 0.5007 0.4162 0.2512; 0.5010 0.2502 0.5018; 0.3357 0.5010 0.0023; 0.4989 0.7507 0.0005; 0.5008 0.9171 0.2503; 0.4993 0.7491 0.5002; 0.4992 0.9160 0.7513; 0.8322 0.2492 0.9995; 0.6664 0.1653 0.2504; 0.6668 0.9986 0.5007; 0.8330 0.2502 0.5000; 0.6664 0.1675 0.7508; 0.8335 0.4175 0.7512; 0.6644 0.5001 0.0009; 0.8333 0.9154 0.2496; 0.6687 0.5003 0.5006; 0.8322 0.7486 0.5005; 0.6669 0.6675 0.7506; 0.8344 0.9177 0.7503", "Mg": "0.1663 0.4161 0.2487; 0.0004 0.4992 0.9987; 0.1657 0.7501 0.9999; 0.1643 0.7502 0.4995; 0.3319 0.0008 0.9997; 0.4994 0.2518 0.9997; 0.3332 0.0000 0.4994; 0.3329 0.1657 0.7495; 0.5008 0.4177 0.7489; 0.3335 0.6682 0.2507; 0.3330 0.5000 0.5000; 0.3327 0.6664 0.7504; 0.6680 0.0001 0.9978; 0.8329 0.4161 0.2482; 0.8344 0.7500 0.9978; 0.6668 0.6678 0.2486", "O": "0.0000 0.9991 0.1850; 0.1671 0.2499 0.1863; 0.9998 0.1669 0.4353; 0.1675 0.4177 0.4345; 0.0006 0.0009 0.6857; 0.1678 0.2502 0.6864; 0.0003 0.1673 0.9357; 0.1677 0.4170 0.9376; 0.9998 0.4979 0.1847; 0.1671 0.7493 0.1858; 0.9993 0.6660 0.4360; 0.1674 0.9163 0.4374; 0.0010 0.4999 0.6871; 0.1674 0.7494 0.6855; 0.0003 0.6658 0.9382; 0.1675 0.9160 0.9369; 0.3330 0.0000 0.1858; 0.5000 0.2499 0.1855; 0.3334 0.1666 0.4383; 0.5000 0.4171 0.4381; 0.3332 0.0003 0.6853; 0.4987 0.2508 0.6885; 0.3355 0.1661 0.9353; 0.4997 0.4167 0.9347; 0.3330 0.5010 0.1891; 0.4998 0.7497 0.1873; 0.3307 0.6664 0.4368; 0.4991 0.9167 0.4368; 0.3353 0.5011 0.6856; 0.4990 0.7494 0.6870; 0.3318 0.6675 0.9363; 0.4995 0.9183 0.9379; 0.6671 0.9995 0.1838; 0.8330 0.2498 0.1862; 0.6665 0.1657 0.4366; 0.8334 0.4162 0.4340; 0.6664 0.0001 0.6872; 0.8328 0.2508 0.6861; 0.6647 0.1666 0.9373; 0.8331 0.4170 0.9376; 0.6672 0.5009 0.1875; 0.8326 0.7492 0.1837; 0.6659 0.6666 0.4344; 0.8334 0.9159 0.4359; 0.6671 0.5006 0.6867; 0.8340 0.7504 0.6868; 0.6669 0.6675 0.9374; 0.8330 0.9161 0.9363"}}, "run_times": ["one phase's search with PET-MAD, and its r²SCAN+rVV10 relaxations in our DFT code (96 atoms): 125 s on 4 vCPUs (AMD EPYC).", "one phase's search with PET-MAD, and its r²SCAN+rVV10 relaxations in our DFT code (96 atoms): 111 s on 8 vCPUs (AMD EPYC).", "one phase's r²SCAN+rVV10 relaxations in our DFT code as a clamped film, with starts and steps from PET-MAD (96 atoms): 108 s on 8 vCPUs (AMD EPYC).", "one route's r²SCAN+rVV10 relaxations and elastic bands in our DFT code, with starts and steps from PET-MAD (96 atoms): 732 s on 8 vCPUs (AMD EPYC).", "r²SCAN+rVV10 single points in our DFT code, with a search for lower electronic states and Bader charges (96 atoms): 343 s on 16 vCPUs (Intel Xeon).", "the phases, bands and saddle relaxed again in r²SCAN, in our DFT code, with steps from PET-MAD (96 atoms): 684 s on 8 vCPUs (AMD EPYC).", "r²SCAN single points in our DFT code, with a search for lower electronic states (96 atoms): 129 s on 16 vCPUs (Intel Xeon).", "the phases, bands and saddle relaxed again in PBEsol, in our DFT code, with steps from PET-MAD (96 atoms): 658 s on 8 vCPUs (Intel Xeon).", "PBEsol single points in our DFT code, with a search for lower electronic states (96 atoms): 27 s on 16 vCPUs (AMD EPYC).", "the phases, bands and saddle relaxed again in LDA, in our DFT code, with steps from PET-MAD (96 atoms): 571 s on 8 vCPUs (AMD EPYC).", "LDA single points in our DFT code, with a search for lower electronic states (96 atoms): 41 s on 16 vCPUs (AMD EPYC).", "HSE06 single points in our DFT code, with a search for lower electronic states (96 atoms): 1,382 s on 16 vCPUs (Intel Xeon)."]}